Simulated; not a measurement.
{"fragment": "H", "formula": "H", "covered_by": "(EtCp)*, 2 in the cell, or 1.3 a nm²", "abbreviations": {"EtCp": "ethylcyclopentadienyl, C7H9"}, "face": "NiSi(111)", "about": "Part of a network of reactions for the thermal atomic layer deposition of NiSi on itself. The slab was cut from the crystal at rev-vdW-DF2's lattice (a = 5.156, b = 3.364, c = 5.600 Å), and is 8.2 Å thick, with its lowest 57% of atoms held and Ni and Si outermost. In rev-vdW-DF2 it had the lowest surface energy, by only 1 to 3%, of 39 endings of 9 low-index faces that aren't polar, each in its smallest cell, at chemical potentials midway between those of the film's equilibria with its two neighbouring solids. In rev-vdW-DF2's tests of this slab with Cl, CO and an adatom, a finer k-mesh than the energies' moved an energy of adsorption by up to 0.01 eV (0.8%), a wider cell (where the site was the same) by 0.009 eV (0.7%), and more held layers by 0.03 eV (2.3%), where the percentages are of those energies' mean size.", "method": "Plane-wave PAW DFT in our DFT code. rev-vdW-DF2 made the structures and vibrations, from starts that learned potentials proposed, and r²SCAN+rVV10, optB88-vdW and RPBE are single points on those structures. optB88-vdW is close kin to rev-vdW-DF2, so their agreement shows little. RPBE has no dispersion, so it binds large fragments too weakly, to the slab and to each other. A star marks what is adsorbed. Energies are electronic, with no zero-point energy unless they say so. PET-MAD ran with D3 dispersion. The slab is Ni56Si64, with its lowest 68 atoms held, in a cell of 1.54 nm² by 25 Å, with a dipole correction. Its k-mesh is 2×2 shifted for structures and 3×3 shifted for energies, which are extrapolated from a Gaussian smearing of 0.2 eV. Each energy had a search for lower electronic states. rev-vdW-DF2's also tested for a magnet, and the other methods have spin only where it found one. In a bond or a structure the slab's atoms are marked (s) and the layer's (l), and z is from the slab's highest atom under the layer alone. Atoms count as bonded within 1.22 times the sum of their covalent radii plus 0.1 Å, and hollows of different stacking aren't told apart. Wavenumbers are with the slab held still, so by the reduced mass the stretch of a bond to one of its atoms is too low, by up to about half where that atom is much the lighter. The layer is held still too, so the stretch of a heavy atom's bond to one of its light atoms can be several times too low. The layer's copies are spectators, and whatever the equation names is added to them. Every structure has that same count, which stay whole on the slab but are arranged anew, and its energy is taken against the layer alone, as its own search arranged it, which needn't be the lowest way. What is added can squeeze the spectators into the rest of a small cell, which can cost more than on a wide face at this coverage. Only a metal atom that is added, bare or in a complex, may bond to spectators, and not if one of its ligands is their like. Any other bond to one counts as another species, and so as another step. Whether such a layer would form, or last at a process's temperature, isn't tested here.", "the_layer_alone_in_rev-vdW-DF2": {"copies_by_their_bonds": {"C to 1 Si (×3)": 2}}, "known_errors": ["Against 9 binding energies of H, O and small molecules on Ru, Rh and Ir, derived from measurements, the mean absolute error was 0.33 eV (29% of the mean size) in rev-vdW-DF2, 0.49 (43%) in r²SCAN+rVV10, 0.33 (29%) in optB88-vdW and 0.29 (25%) in RPBE. In rev-vdW-DF2, all of them were too strong. RPBE's error is mostly that of NH₃ and two alkanes, which it binds too weakly or not at all. In rev-vdW-DF2, 7 differences between them of over 0.2 eV (0.61 on average) were 25% off, and 100% had the right sign. So rev-vdW-DF2 missed our pass mark (0.2 eV and 25%, with differences under 50% off and 85% right in sign). Trends between faces are barely tested. No measured case had a halogen, a precursor or a large ligand, or was on Mo or a compound.", "That check is of clean faces. Among spectators only two values were checked, water's binding among O on Ru and CO's barrier to burning among O on Rh (with 0.44 of a layer, against the measured 0.5), and the mean absolute error was 0.18 eV (20% of the mean size) in rev-vdW-DF2, 0.33 (37%) in r²SCAN+rVV10, 0.18 (21%) in optB88-vdW and 0.27 (30%) in RPBE. These are too few for a pass.", "A lower arrangement may exist. A fragment that is no step's reactant has seldom had such a start.", "Of 161 random states and tops on covered faces, a search twice as long from another seed found one lower by over 0.1 eV for 29 (18%), by 1.12 eV at most, and only a higher one for 25. It found one for 1 of the 2 that had none.", "In 14 random cases with no spin in the narrower cells, VASP's r²SCAN+rVV10 gave the saddles' heights over their two ends within 0.008 eV of this program's on average (1.0% of their mean size), and 0.04 eV at worst."], "search": "The learned potential PET-MAD relaxed 64 starts, and then 32 changes to the lowest. Some were set aside, as a spectator broke up (3 starts); it bonded to a spectator (2 starts). Another learned potential relaxed the lowest again. DFT relaxed 4 of the proposed structures.", "reaction": "0.5 H2(g) → H*", "its_energy_eV": {"covered": {"rev-vdW-DF2": -0.62, "r²SCAN+rVV10": -0.75, "optB88-vdW": -0.64, "RPBE": -0.58, "range": "0.17 eV, 26% of their mean size (0.13 eV without RPBE)", "signs": "agree"}, "clean": {"rev-vdW-DF2": -0.61, "r²SCAN+rVV10": -0.74, "optB88-vdW": -0.61, "RPBE": -0.53}}, "rise_from_the_clean_face_eV": {"rev-vdW-DF2": -0.01, "r²SCAN+rVV10": -0.01, "optB88-vdW": -0.02, "RPBE": -0.05, "range": "0.04 eV, of values near zero (0.01 eV without RPBE)", "signs": "too near zero to tell"}, "in_rev-vdW-DF2": {"bonded": "H to 1 Si", "bonded_on_the_clean_face": "H to 1 Si", "bonds_to_the_slab_Å": {"H1–Si(s)": [1.51]}, "bader_charge_e": -0.64, "work_function_eV": {"the_layer_alone": 3.91, "with_it": 3.95}, "wavenumbers_cm-1": "545 564 2011", "to_the_nearest_spectators_Å": ["H1–H(l) 2.61", "H1–H(l) 3.18"], "structure_Å": "H1 0.00 0.00 1.47; Si(s) 0.22 -0.37 0.02; H(l) -1.40 1.92 2.55; H(l) 1.99 2.42 2.03"}, "notes": ["Some of the clean face's values are from a cell of another width."], "run_times": ["a search for a fragment's layers with the learned potential PET-MAD (200 atoms): 2,948 s on 16 vCPUs (AMD EPYC).", "anneals by molecular dynamics, and relaxations with a learned potential, and not DFT (152 atoms): 121 s on one shared H100.", "relaxations with a learned potential, and not DFT, 2 runs (152 to 153 atoms): 3 to 4 s each on one shared H100.", "rev-vdW-DF2 relaxation of a slab in our DFT code, 8 runs (152 to 153 atoms): 277 to 700 s each on 16 vCPUs (AMD EPYC, Intel Xeon).", "rev-vdW-DF2 single point on a slab in our DFT code, with a search for lower electronic states, 4 runs (152 to 153 atoms): 202 to 1,274 s each on 16 vCPUs (AMD EPYC, Intel Xeon).", "a search for a fragment's poses with the learned potential PET-MAD (121 atoms): 70 s on 16 vCPUs (AMD EPYC).", "a search for a fragment's poses among spectators with the learned potential PET-MAD (153 atoms): 557 s on 16 vCPUs (Intel Xeon).", "r²SCAN+rVV10 single point on a slab in our DFT code, with a search for lower electronic states, 2 runs (152 to 153 atoms): 248 to 251 s each on 16 vCPUs (AMD EPYC).", "optB88-vdW single point on a slab in our DFT code, with a search for lower electronic states, 2 runs (152 to 153 atoms): 183 to 185 s each on 16 vCPUs (Intel Xeon).", "RPBE single point on a slab in our DFT code, with a search for lower electronic states, 2 runs (152 to 153 atoms): 67 to 207 s each on 16 vCPUs (AMD EPYC, Intel Xeon).", "rev-vdW-DF2 force constants of an adsorbate by finite differences in our DFT code (153 atoms): 208 s on 16 vCPUs (Intel Xeon)."]}